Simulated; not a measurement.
{"formula": "Ti2GeO6", "space_group": "P4_2/mnm", "property": "relaxed structure and formation energy", "method": {"name": "r²SCAN", "program": "dft", "known_error": "On oxides and halides in our tests, it missed measured formation enthalpies by 0.07 eV per atom and volumes by 1% on average. Its competing phases and elements may have used any of our builds. Put on one zero, their energies agreed within 0.13 meV per atom in nine of ten, but about one magnetic run in fifty ended in another state."}, "notes": ["A learned potential took the relaxation's first steps, and DFT finished it. No distortion of lower symmetry was looked for, except any that an order of spins or orbitals brings, so the crystal may be unstable against one.", "The hull is built from a list of measured and predicted phases of these elements, in the same method. Most of those were relaxed by a learned potential and then loosely by DFT, which in a few left the potential's cell as it was.", "In our tests the cohesive energies of 22 transition metals missed by 0.4 eV per atom on average, and a compound carries its elements' errors in proportion.", "A label such as O1 counts that element's sites, in the structure's order.", "The formation energy is relative to ω-Ti (lower in r²SCAN than its usual form), diamond Ge and O₂ molecules.", "The gap in r²SCAN is typically 20 to 30% too narrow, by our tests."], "structure": {"cell": {"a": 4.534, "c": 8.807}, "sites": [["Ti", "4e", 0, 0, 0.3344], ["Ge", "2a", 0, 0, 0], ["O", "4f", 0.2996, 0.2996, 0], ["O", "8j", 0.3077, 0.3077, 0.3385]], "relaxed_in": "r²SCAN", "before_relaxation": {"source": "a calculated one from the Alexandria database", "space_group": "P4_2/mnm", "cell": {"a": 4.592, "c": 8.887}, "sites": [["Ti", "4e", 0, 0, 0.3347], ["Ge", "2a", 0, 0, 0], ["O", "4f", 0.3011, 0.3011, 0], ["O", "8j", 0.3079, 0.3079, 0.3378]]}}, "values": {"formation_energy_eV_per_atom": -2.79, "energy_above_hull_meV_per_atom": 34, "cohesive_energy_eV_per_atom": 6.16, "band_gap_eV": 1.77, "gap_is_direct": true, "least_direct_gap_eV": 1.77, "density_g_per_cm3": 4.85, "volume_Å3_per_atom": 10.06, "magnetic_order": "none", "dimensions_of_bonding": 3, "is_polar": false, "nearest_neighbours_Å": {"Ge–O": 1.88, "Ti–O": 1.94}, "neighbours": {"Ti": "6 O (2 at 1.94, 2 at 1.96 and 2 at 1.97 Å) [TiO₆ octahedron, angles 78 to 100°]", "Ge": "6 O (4 at 1.88 and 2 at 1.92 Å) [GeO₆ octahedron, angles 82 to 98°]", "O1": "1 Ge at 1.92 Å and 2 Ti at 1.94 Å", "O2": "1 Ge at 1.88 Å and 2 Ti at 1.96 and 1.97 Å"}, "shortest_distances_of_other_pairs_Å": {"Ti–Ti": 2.92, "Ti–Ge": 2.95}, "lowest_mixture_of_other_formulas": [{"formula": "TiO2", "space_group": "I4_1/amd", "share_of_atoms": 0.667, "formation_energy_eV_per_atom": -3.326, "structure_is_from": "the Materials Project"}, {"formula": "GeO2", "space_group": "P4_2/mnm", "share_of_atoms": 0.333, "formation_energy_eV_per_atom": -1.818, "structure_is_from": "the Materials Project"}], "energy_above_that_mixture_meV_per_atom": 34}, "notes_on_the_results": {"notes": ["Through its 6 O, Ti shares edges with 1 Ti and 1 Ge, and corners with 4 Ti (Ti–O–Ti 128°) and 4 Ge. Through its 6 O, Ge shares edges with 2 Ti, and corners with 8 Ti.", "The TiO₂ in the mixture lies 14 meV per atom below its usual form, which is in space group P4_2/mnm (COD 9001681).", "Another structure of this formula, one from Alexandria in space group C2/c, lies 88 meV per atom above the crystal.", "No moments survive from a start with parallel spins.", "The band gap is direct, at Γ."]}, "run_times": {"relaxation_and_ground_state": ["The learned potential PET-MAD, first guess at the structure, which DFT may not use (18 atoms): 15 s on 4 vCPUs (AMD EPYC).", "r²SCAN single point, 2 runs (18 atoms): 8 s (75 k-points, spin-polarised) and 12 s (192 k-points) on 4 vCPUs (AMD EPYC).", "r²SCAN relaxation (18 atoms, 75 k-points, 4 steps): 11 s on 4 vCPUs (AMD EPYC).", "r²SCAN single point with band energies, 2 runs (18 atoms, 75 k-points): 7 s (bands at 3 k-points) and 13 s (bands at 58 k-points) on 4 vCPUs (AMD EPYC).", "Together these used 4.4 vCPU-minutes."]}}